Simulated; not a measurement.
{"formula": "Y3MgZn8", "space_group": "R3m", "property": "orbital make-up of the electronic states", "method": {"name": "r²SCAN, with Löwdin's projections of the states", "program": "our DFT code", "known_error": "In our tests on 61 crystals, our DFT code and VASP agreed within 0.05 eV on a centre and 1 point on a share nine times in ten, but another choice of orbitals often changes a share by 10 to 60% of itself, and typically moves a centre by 0.1 eV, or by 0.3 for an early metal's d and 0.7 for a metal's p."}, "notes": ["Our DFT code projects the states on free atoms' orbitals, made orthogonal by Löwdin's method, and our own script averages over energy, so counts and shares are approximate.", "A shell's centre is the mean energy of the middle 80% of its filled states, over all its element's atoms, and its marks are the means around their 10% and 90% points. Its count includes its share of the bonds, so a formally empty shell has one too.", "In our tests against measurement (in arXiv:1505.05245 and arXiv:2007.11150), r²SCAN put the d states of Zn and Cd 1.6 to 3.2 eV too high.", "Energies are from the Fermi level, and states are counted down to −17 eV. A shell may have gaps between its marks, so its centre is a mean and needn't be a level. Weight in a distant band can pull a mark far out, and the centre too.", "Densities of states are of both spins, and are converged to about 5%, except beside narrow peaks and in dips. Those at the Fermi level are averaged over about 0.1 eV, so beside a steep edge they take in its tail.", "The d shell of Y is wide enough to take in part of the neighbours' states, so its weight in the filled states and at the Fermi level can be too high."], "caution": "Some of these results are doubtful; see the notes after them.", "values": {"filled_shells": {"Y 4d": {"electrons_per_atom": 2.8, "centre_eV": -1.99, "lower_mark_eV": -6.0, "upper_mark_eV": -0.3}, "Zn 3d": {"electrons_per_atom": 10.0, "centre_eV": -7.48, "lower_mark_eV": -8.0, "upper_mark_eV": -7.1}}, "states_at_the_fermi_level_per_eV_per_atom": 0.4, "mean_states_per_eV_per_atom_in_ranges_from_the_fermi_level": {"−1.5 to 0 eV": 0.47, "−0.3 to 0 eV": 0.41, "0 to 0.3 eV": 0.48, "0 to 1.5 eV": 0.57}, "shares_at_the_fermi_level_percent": {"Y 4d": 56, "Zn 3d": 2, "the rest": 43}, "states_at_the_fermi_level_per_eV_per_atom_of_its_element": {"Y 4d": 0.88, "Zn 3d": 0.009}}, "structure": {"cell": {"a": 5.363, "c": 26.388}, "sites": [["Y", "3a", 0, 0, 0], ["Y", "3a", 0, 0, 0.1258], ["Y", "3a", 0, 0, 0.5062], ["Mg", "3a", 0, 0, 0.6293], ["Zn", "3a", 0, 0, 0.3154], ["Zn", "3a", 0, 0, 0.8149], ["Zn", "9b", 0.1658, 0.8342, 0.3978], ["Zn", "9b", 0.1656, 0.8344, 0.8985]], "relaxed_in": "r²SCAN", "starting_structure": "a calculated one from the Alexandria database"}, "ground_state": {"method": "r²SCAN", "program": "our DFT code", "energy_above_hull_meV_per_atom": 57, "magnetic_order": "none"}, "notes_on_the_results": {"notes": ["Within 1.5 eV of the Fermi level the density of states, per eV and atom and averaged over about 0.1 eV, is highest (0.71) at +0.45 eV. Within 1.5 eV of the Fermi level it is lowest (0.39) at −0.05 eV.", "The rest of the states lies in shells that aren't named, such as most elements' outer s, or in no orbital, as between the atoms. At the Fermi level it is so large that the named shells are a poor description. Most metals' empty p shells aren't projected on, so their neighbours' counts and shares take in part of that weight."]}, "run_times": {"this_property": ["Our DFT code, r²SCAN single point with density of states (12 atoms, 8×8×8 k-mesh, 14×14×14 k-mesh for the density of states): 66 s on 16 vCPUs (AMD EPYC)."]}}